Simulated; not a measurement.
{"formula": "Y3CSb", "space_group": "Cmmm", "property": "Mössbauer parameters", "of": {"nucleus": "121Sb"}, "method": {"name": "r²SCAN", "program": "dft", "known_error": "In our tests its isomer shifts missed 16 measured ones by 0.5 mm/s on average, and its quadrupole couplings missed 83 measured ones of various elements, three of them Sb's, by 10% in the median."}, "notes": ["The parameters are for atoms at rest. Velocities are for the γ ray of 37.13 keV. The coupling is eQVzz, for the ground level's tabulated quadrupole moment Q of −543 mb (Stone, IAEA, INDC(NDS)-0833, 2021).", "The isomer shift is against InSb, from the density at the nucleus by a straight line that is fitted to the measured shifts of 16 sites. In our tests that line put InSb itself at +0.47 mm/s, and not at zero. How well it ranks similar crystals hasn't been tested.", "Spin–orbit coupling is left out, which can move the gradients at and beside Sb. In our tests it moved some heavy elements' by next to nothing, and Bi's in Bi₂Se₃ by over half."], "caution": "The crystal's structure or ground state is in some doubt; see the notes after the results.", "values": {"sites": {"Sb": {"isomer_shift_mm_per_s": 1.5, "quadrupole_coupling_mm_per_s": -1.44, "Vzz_1e21_V_per_m2": 3.27, "asymmetry": 0.01, "Vzz_axis": "along c"}}}, "structure": {"cell": {"a": 6.758, "b": 14.503, "c": 4.829}, "sites": [["Y", "4e", 0.25, 0.25, 0], ["Y", "4g", 0.2415, 0, 0], ["Y", "4j", 0, 0.1306, 0.5], ["C", "4i", 0, 0.1269, 0], ["Sb", "4j", 0, 0.3607, 0.5]], "relaxed_in": "r²SCAN", "starting_structure": "a calculated one from the Open Quantum Materials Database"}, "ground_state": {"method": "r²SCAN", "program": "dft", "energy_above_hull_meV_per_atom": 43, "magnetic_order": "none"}, "notes_on_the_results": {"notes": ["By Löwdin's projections, Sb's valence shell holds 1.55 s and 3.90 p electrons, of which the p orbital along the axis of Vzz holds 1.30 electrons, and the two across it 1.30 each on average. These counts move charge from anions to cations, so they compare only between sites with like neighbours, and to about 0.03 electron. In our tests an imbalance of under 0.2 electron followed the gradient poorly. In a few test crystals an s electron was worth about −19 mm/s of shift, and a p electron +1.", "The remaining notes are on the crystal's structure and ground state.", "The crystal lies 43 meV per atom above another structure of this formula, one from OQMD in space group Cmcm."]}, "run_times": {"this_property": ["r²SCAN single point with electric field gradients, 2 runs (10 atoms): 12 s (880 k-points) and 20 s (1,800 k-points) on 16 vCPUs (AMD EPYC).", "r²SCAN single point (10 atoms, 384 k-points): 27 s on 4 vCPUs (AMD EPYC).", "Together these used 10 vCPU-minutes."]}}